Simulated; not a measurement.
{"formula": "YTi4Rh5", "space_group": "P4/mmm", "property": "electric field gradients and quadrupole couplings", "method": {"name": "r²SCAN", "program": "dft", "known_error": "In our tests on 74 crystals, 83 quadrupole couplings of various elements lay typically 10% from the measured ones, and within 25% four times in five, though small ones can be far off."}, "notes": ["The gradients are for atoms at rest. Vzz is the tensor's principal value of largest size. A coupling is the size of eQVzz/h, for the isotope's tabulated quadrupole moment Q (Stone, IAEA, INDC(NDS)-0833, 2021). A site's number counts its element's sites in the structure's order."], "caution": "Some of these results are doubtful; see the notes after them.", "values": {"sites": {"Y": {"Vzz_1e21_V_per_m2": -13.6, "asymmetry": 0.0}, "Ti1": {"Vzz_1e21_V_per_m2": 1.14, "asymmetry": 0.0, "Vzz_axis": "along c", "isotope": "49Ti", "quadrupole_coupling_size_MHz": 6.84, "highest_NQR_line_MHz": 1.46}, "Ti2": {"Vzz_1e21_V_per_m2": 0.51, "asymmetry": 0.0, "Vzz_axis": "along c", "isotope": "49Ti", "quadrupole_coupling_size_MHz": 3.07, "highest_NQR_line_MHz": 0.658}, "Rh1": {"Vzz_1e21_V_per_m2": -2.76, "asymmetry": 0.0}, "Rh2": {"Vzz_1e21_V_per_m2": -7.36, "asymmetry": 0.0}, "Rh3": {"Vzz_1e21_V_per_m2": -3.02, "asymmetry": 0.0}}}, "structure": {"cell": {"a": 3.104, "c": 16.405}, "sites": [["Y", "1a", 0, 0, 0], ["Ti", "2g", 0, 0, 0.2155], ["Ti", "2g", 0, 0, 0.4064], ["Rh", "1d", 0.5, 0.5, 0.5], ["Rh", "2h", 0.5, 0.5, 0.1332], ["Rh", "2h", 0.5, 0.5, 0.3157]], "relaxed_in": "r²SCAN", "starting_structure": "a calculated one from the Alexandria database"}, "ground_state": {"method": "r²SCAN", "program": "dft", "energy_above_hull_meV_per_atom": 16, "magnetic_order": "none"}, "notes_on_the_results": {"notes": ["At Y, Rh1, Rh2 and Rh3, a coarser mesh of k-points may change the gradient by up to a quarter, or by 0.04 × 10²¹ V/m² where it is small."]}, "run_times": {"this_property": ["r²SCAN single point with electric field gradients (10 atoms, 2,646 k-points): 21 s on 16 vCPUs (AMD EPYC).", "r²SCAN single point with electric field gradients (10 atoms, 1,200 k-points): 34 s on 4 vCPUs (AMD EPYC).", "Together these used 7.9 vCPU-minutes."]}}